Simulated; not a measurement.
{"formula": "CsClO4", "space_group": "Pnma", "property": "refractive index and optical absorption", "method": {"name": "r²SCAN by independent particles, moved to HSE06's gap, without excitons, local fields, phonons or spin–orbit coupling", "program": "dft", "known_error": "In our tests on 54 crystals with direct gaps over 1.2 eV, it missed the refractive index measured below the gap by 3% on average, while Abbe numbers were about a quarter too high, and absorption near the edge was often only half the measured."}, "notes": ["The onsets share the error of HSE06's gap. In our tests on 19 crystals other than halides to which it gave over 6 eV, HSE06 missed the measured gap, mostly an edge of absorption, by 0.65 eV on average, and was usually too narrow.", "The remaining notes are on the crystal's structure and ground state.", "The gap in r²SCAN is typically 20 to 30% too narrow, by our tests."], "structure": {"cell": {"a": 9.943, "b": 5.951, "c": 7.856}, "sites": [["Cs", "4c", 0.187, 0.25, 0.1621], ["Cl", "4c", 0.0603, 0.25, 0.6962], ["O", "4c", 0.1644, 0.25, 0.5674], ["O", "4c", 0.4288, 0.25, 0.8815], ["O", "8d", 0.0752, 0.0515, 0.8026]], "relaxed_in": "r²SCAN", "starting_structure": "a calculated one from the Materials Project"}, "values": {"refractive_index_at_long_wavelengths": 1.54, "electronic_permittivity": 2.38, "refractive_index_at_589_nm": 1.55, "refractive_index_at_589_nm_by_polarisation": {"along a": 1.56, "along b": 1.55, "along c": 1.55}, "birefringence_at_long_wavelengths": 0.007, "birefringence_at_589_nm": 0.007, "abbe_number": 76, "onset_of_direct_absorption_at_1_per_μm_eV": 8.68, "onset_above_band_gap_eV": 0.94, "onset_of_direct_absorption_at_10_per_μm_eV": 8.85, "direct_absorption_at_589_nm_per_μm": 0, "efficiency_of_an_ideal_solar_cell_0.5_μm_thick_by_direct_absorption_percent": 0.0}, "measured": ["Measured: refractive index 1.479 (at 589 nm).", "Measured: refractive index 1.48 (at 589 nm)."], "ground_state": {"method": "r²SCAN", "program": "dft", "energy_above_hull_meV_per_atom": 16, "magnetic_order": "none"}, "notes_on_the_results": {"notes": ["Every transition is moved up by 1.17 eV, which makes the least direct gap 7.76 eV, as in HSE06. The band gap in HSE06 is 7.74 eV, and without phonons nothing is absorbed between the two.", "The transition across r²SCAN's least direct gap, at Γ, is forbidden or nearly so: its Kane energy 2|p|²/m is under 0.01 eV. The first transition at that point whose mean Kane energy is 1 eV or more lies 1.20 eV higher.", "Direct absorption that is under 1 per μm, but can still matter in a thick piece, begins at the least direct gap of 7.76 eV.", "The polarisations' onsets lie close together: their spread, from where one reaches 1 per μm to where all do, is 0.02 eV.", "Up to 15 eV, the mean ε₂, smoothed, has peaks of 2.8 at 10.2 eV, 3.1 at 11.9 eV and 2.8 at 14.5 eV."]}, "run_times": {"this_property": ["HSE06 single point with band energies (24 atoms, 18 k-points, bands at 7 k-points): 27 s on 16 vCPUs (AMD EPYC).", "r²SCAN single point with independent-particle optics, 2 runs (24 atoms, 54 k-points): 31 s (1 k-point for the optics, 65 empty bands) and 15 min (104 empty bands) on 4 vCPUs (AMD EPYC).", "Together these used 70 vCPU-minutes."]}}